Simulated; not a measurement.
{"formula": "C12H14I6N2", "space_group": "P-1", "property": "spin–orbit splittings at the band edges", "method": {"name": "r²SCAN with spin–orbit coupling", "program": "dft", "known_error": "In our tests on 11 semiconductors with no atom heavier than tellurium, r²SCAN's split-off energies were typically 5% under the measured ones (in Carrier and Wei, arXiv:cond-mat/0403409), while its gaps are usually too narrow, and its spin splittings have had only one test against measurement (Sakano et al., arXiv:1205.3005)."}, "notes": ["The bands, and so the gap, were made self-consistent with spin–orbit coupling, with no atom moved.", "The crystal has an inversion, which with time reversal keeps every level twofold, so no band's spins are split.", "Coordinates of k are in the reciprocal axes of the conventional cell.", "The remaining notes are on the crystal's structure and ground state.", "With spin–orbit coupling a gap in r²SCAN+rVV10 is usually too narrow, so it needn't be nearer the real one than the gap without."], "caution": "The crystal's structure or ground state is in some doubt; see the notes after the results.", "structure": {"cell": {"a": 7.592, "b": 7.626, "c": 9.363, "alpha": 94.34, "beta": 85.97, "gamma": 107.68}, "sites": [["C", "2i", 0.0199, 0.0408, 0.4297], ["C", "2i", 0.0774, 0.9117, 0.7995], ["C", "2i", 0.1162, 0.9956, 0.6713], ["C", "2i", 0.13, 0.2995, 0.0352], ["C", "2i", 0.1949, 0.1581, 0.3919], ["C", "2i", 0.2281, 0.2356, 0.2609], ["H", "2i", 0.0145, 0.2421, 0.9661], ["H", "2i", 0.1806, 0.9306, 0.878], ["H", "2i", 0.1455, 0.4449, 0.0626], ["H", "2i", 0.2553, 0.0852, 0.6518], ["H", "2i", 0.3092, 0.1924, 0.4619], ["H", "2i", 0.2582, 0.2858, -0.0177], ["H", "2i", 0.3623, 0.326, 0.2274], ["N", "2i", 0.0929, 0.2014, 0.1681], ["I", "2i", 0.2408, 0.5338, 0.709], ["I", "2i", 0.3139, 0.6948, 0.4276], ["I", "2i", 0.3958, 0.838, 0.1395]], "relaxed_in": "r²SCAN+rVV10", "starting_structure": "a measured one from the Crystallography Open Database"}, "values": {"r²SCAN_gap_without_the_coupling_eV": 1.29, "r²SCAN_gap_with_the_coupling_eV": 1.08, "valence_top_at": "zone-boundary point k = (0, 0.5, 0)", "conduction_bottom_at": "zone-boundary point k = (0, 0.5, −0.5)", "valence_spin_splitting_meV": 0, "valence_spin_splitting_coefficient_α_eV_Å": 0, "conduction_spin_splitting_meV": 0, "conduction_spin_splitting_coefficient_α_eV_Å": 0}, "ground_state": {"method": "r²SCAN+rVV10", "program": "dft", "energy_above_hull_meV_per_atom": 155, "magnetic_order": "none"}, "notes_on_the_results": {"notes": ["Without the coupling, neither edge is a threefold level that lies clear of the other bands, so no split-off energy is given.", "The remaining notes are on the crystal's structure and ground state.", "The crystal's relaxation moved far from the starting structure.", "Its volume ends 5% smaller than in the measured structure from which it began. The calculation leaves out thermal and zero-point expansion.", "In our tests on crystals of molecules, so narrow a gap in r²SCAN+rVV10 was typically 25 to 40% narrower than HSE06's, which may itself be too narrow."]}, "run_times": {"this_property": ["r²SCAN single point, 2 runs (34 atoms): 14 s (3×3×3 k-mesh) and 21 s (80 k-points) on 16 vCPUs (Intel Xeon).", "r²SCAN single point with band energies, 3 runs (34 atoms, 3×3×3 k-mesh): from 24 s (bands at 30 k-points) to 27 s (bands at 106 k-points) on 16 vCPUs (Intel Xeon), summing to 76 s.", "r²SCAN+SOC single point with band energies (34 atoms, 3×3×3 k-mesh, with a search for the band edges over many further k-points): 31 s on 16 vCPUs (Intel Xeon).", "Together these used 38 vCPU-minutes."]}}